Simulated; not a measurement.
{"formula": "K3CuGe4", "space_group": "Pmmn", "property": "Bader charges", "method": {"name": "r²SCAN, with Bader's analysis of the density", "program": "our DFT code", "known_error": "In our tests on over 100 crystals, our DFT code's and VASP's mean charges of an element differed by 0.01 e in the median, and by about 0.3 e at most, in perchlorates, where our DFT code's match a calculation with all the electrons."}, "notes": ["A Bader charge is not an oxidation state: in a salt it's usually smaller, and in an alloy it also counts how the atoms share the space.", "Our own script averages the atoms' charges, and gives any maximum of the density on a bond between two like atoms of a non-metal or metalloid to those atoms.", "The remaining notes are on the crystal's structure and ground state.", "In an intermetallic compound, boride, carbide or silicide of a transition metal, the gap in r²SCAN can be too wide as well as too narrow."], "values": {"mean_charges_e": {"K": 0.78, "Cu": -0.2, "Ge": -0.53}, "mean_basin_volumes_Å3": {"K": 24.0, "Cu": 20.3, "Ge": 35.3}}, "structure": {"origin_choice": 2, "cell": {"a": 6.665, "b": 11.987, "c": 5.841}, "sites": [["K", "2a", 0.25, 0.25, 0.0628], ["K", "4e", 0.25, 0.0131, 0.6627], ["Cu", "2b", 0.25, 0.75, 0.8094], ["Ge", "4e", 0.25, 0.6388, 0.1619], ["Ge", "4f", 0.5503, 0.25, 0.5452]], "relaxed_in": "r²SCAN", "starting_structure": "a calculated one from the Alexandria database"}, "ground_state": {"method": "r²SCAN", "program": "our DFT code", "energy_above_hull_meV_per_atom": 0, "magnetic_order": "none"}, "run_times": {"this_property": ["Our DFT code, r²SCAN single point with Bader charges (16 atoms, 100 k-points): 58 s on 4 vCPUs (Intel Xeon)."]}}